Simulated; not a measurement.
{"formula": "TiFeCuGa", "space_group": "F-43m", "property": "magnetic moments under pressure", "method": {"name": "r²SCAN, from cells of slightly less and more volume with the shape and atoms relaxed, at 0 K", "program": "dft", "known_error": "In our tests of r²SCAN on three strongly magnetic metals, the net moment's fall with pressure was within 12% of the measured one in two of them, but three times too small in YFe₂, and in 29 crystals whose d ln m/d ln V was 1 or more, another meta-GGA found no magnetic order in half, and typically differed by a factor of two in the rest."}, "notes": ["The remaining notes are on the crystal's structure and ground state.", "r²SCAN puts the magnetic metals Cr, Fe and Co too low in energy beside many of their compounds, so one that has been made can seem unstable, most of all where that element is among its competing phases.", "r²SCAN can give a metal moments that are too large, or that the real one lacks, and can choose the wrong order."], "caution": "The crystal's structure or ground state is in some doubt; see the notes after the results.", "structure": {"cell": {"a": 5.944}, "sites": [["Ti", "4a", 0, 0, 0], ["Fe", "4c", 0.25, 0.25, 0.25], ["Cu", "4d", 0.75, 0.75, 0.75], ["Ga", "4b", 0.5, 0.5, 0.5]], "relaxed_in": "r²SCAN", "starting_structure": "a calculated one from the Open Quantum Materials Database"}, "values": {"log_moment_slope_with_log_volume": 1.64, "hydrostatic_bulk_modulus_GPa": 147}, "ground_state": {"method": "r²SCAN", "program": "dft", "energy_above_hull_meV_per_atom": 64, "magnetic_order": "antiferromagnetic"}, "notes_on_the_results": {"notes": ["With 2% less and more volume (steps of 0.02 in ln V), and the shape and atoms relaxed, in the same magnetic order, the pressure changes by +3.08 and −2.80 GPa, which is a bulk modulus of 147 GPa.", "The integral of the spin density's size, which is 0.62 μB per atom, changes by −3.23% when squeezed and by +3.33% when stretched, so d ln m/d ln V is 1.64.", "The remaining notes are on the crystal's structure and ground state.", "In its magnetic order, a distortion strains the crystal by up to 0.3%, which is averaged out in the structure that is given."]}, "run_times": {"this_property": ["r²SCAN relaxation in a fixed cell, 5 runs (8 atoms, 810 k-points, spin-polarised, 1 step): 16 to 32 s each on 16 vCPUs (Intel Xeon), summing to 1.8 min."]}}